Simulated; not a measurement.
{"formula": "K3PbCu2F9", "space_group": "P-3m1", "property": "relaxed structure and formation energy", "method": {"name": "r²SCAN", "program": "dft", "known_error": "On oxides and halides in our tests, it missed measured formation enthalpies by 0.07 eV per atom and volumes by 1% on average. Its competing phases and elements may have used any of our builds. Put on one zero, their energies agreed within 0.13 meV per atom in nine of ten, but about one magnetic run in fifty ended in another state."}, "notes": ["A learned potential took the relaxation's first steps, and DFT finished it. No distortion of lower symmetry was looked for, except any that an order of spins or orbitals brings, so the crystal may be unstable against one.", "The values with spin–orbit coupling rest on a further run, with no atom moved and the spins started along c. All the others leave it out. In our tests on four compounds of Pb, formation energies lay 0.12 eV per atom below measured enthalpies on average without the coupling, and 0.03 below with it.", "The hull is built from a list of measured and predicted phases of these elements, in the same method. Most of those were relaxed by a learned potential and then loosely by DFT, which in a few left the potential's cell as it was.", "In our tests the cohesive energies of 22 transition metals missed by 0.4 eV per atom on average, and a compound carries its elements' errors in proportion.", "Without spin–orbit coupling, which lowers free atoms of Tl, Pb, Bi and Po, the cohesive energy is too high.", "A label such as K1 counts that element's sites, in the structure's order.", "The formation energy is relative to bcc K, fcc Pb, fcc Cu and F₂ molecules.", "Our list of phases has no other structure of this formula, so none was compared.", "Without a U, r²SCAN can turn an insulating oxide or halide with moments into a metal.", "r²SCAN can give a metal moments that are too large, or that the real one lacks, and can choose the wrong order."], "caution": "Some of these results are doubtful; see the notes after them.", "values": {"formation_energy_eV_per_atom": -2.432, "energy_above_hull_meV_per_atom": 71, "cohesive_energy_eV_per_atom": 3.84, "band_gap_eV": 0.0, "states_at_fermi_level_per_eV_per_atom": 0.12, "unenhanced_sommerfeld_coefficient_mJ_per_K2_per_mol_of_atoms": 0.28, "density_g_per_cm3": 4.47, "volume_Å3_per_atom": 15.42, "magnetic_order": "ferromagnetic", "kind_of_order_is_decided_in_this_method": true, "net_moment_μB_per_formula_unit": 2.0, "formation_energy_with_spin_orbit_eV_per_atom": -2.409, "band_gap_with_spin_orbit_eV": 0.0, "states_at_fermi_level_with_spin_orbit_per_eV_per_atom": 0.12, "dimensions_of_bonding": 3, "is_polar": false, "nearest_neighbours_Å": {"Cu–F": 1.99, "Pb–F": 2.38, "K–F": 2.74}, "neighbours": {"K1": "12 F (6 at 2.89 and 6 at 2.92 Å) [KF₁₂ cuboctahedron]", "K2": "9 F (3 at 2.74 and 6 at 2.93 Å)", "Pb": "6 F at 2.38 Å [PbF₆ octahedron, angles 79 to 101°]", "Cu": "6 F (3 at 1.99 and 3 at 2.04 Å) [CuF₆ octahedron]", "F1": "2 Cu at 2.04 Å (180° apart) and 4 K (2 at 2.74 and 2 at 2.92 Å)", "F2": "1 Cu at 1.99 Å, 1 Pb at 2.38 Å (Cu–F–Pb 173°) and 3 K (1 at 2.89 and 2 at 2.93 Å)"}, "shortest_distances_of_other_pairs_Å": {"K–Cu": 3.31, "K–Pb": 3.8}, "lowest_mixture_of_other_formulas": [{"formula": "K3Cu2F7", "space_group": "Ccce", "share_of_atoms": 0.8, "formation_energy_eV_per_atom": -2.49, "structure_is_by_analogy": true}, {"formula": "PbF2", "space_group": "Fm-3m", "share_of_atoms": 0.2, "formation_energy_eV_per_atom": -2.557, "structure_is_from": "the Materials Project"}], "energy_above_that_mixture_meV_per_atom": 71}, "structure": {"cell": {"a": 5.844, "c": 7.819}, "sites": [["K", "1a", 0, 0, 0], ["K", "2d", "1/3", "2/3", 0.276], ["Pb", "1b", 0, 0, 0.5], ["Cu", "2d", "1/3", "2/3", 0.8533], ["F", "3e", 0.5, 0, 0], ["F", "6i", 0.1733, 0.8267, 0.7057]], "relaxed_in": "r²SCAN", "before_relaxation": {"source": "a calculated one from the Alexandria database", "space_group": "P-3m1", "cell": {"a": 5.974, "c": 7.822}, "sites": [["K", "1a", 0, 0, 0], ["K", "2d", "1/3", "2/3", 0.2813], ["Pb", "1b", 0, 0, 0.5], ["Cu", "2d", "1/3", "2/3", 0.8512], ["F", "3e", 0.5, 0, 0], ["F", "6i", 0.1741, 0.8259, 0.7002]]}}, "notes_on_the_results": {"notes": ["The states at the Fermi level are averaged over about 0.1 eV. Its bands overlap so little that this average may be what gives it most of them, so they and the Sommerfeld coefficient are only rough.", "Through its 6 F, Pb shares corners with 6 Cu. Through its 6 F, Cu shares corners with 3 Pb and 3 Cu (Cu–F–Cu 180°). That count leaves out K.", "The Cu ions lie on a symmetry axis and, by a rough count from the net moment, may have their d level partly filled, and no run started from a Jahn–Teller distortion that alternates from ion to ion. So r²SCAN could have missed a gap that needs such a distortion, or an order of the orbitals or charges.", "It has no gap, as the valence and conduction bands overlap, by at least 0.16 eV.", "With spin–orbit coupling it has no gap, as the valence and conduction bands, of both spins together, overlap by at least 0.15 eV. Without it there is none, as they overlap by at least 0.16 eV. The two overlaps come from different k-points, so a change in them needn't all be the coupling's."]}, "run_times": {"relaxation_and_ground_state": ["The learned potential PET-MAD, first guess at the structure, which DFT may not use (15 atoms): 14 s on 4 vCPUs (AMD EPYC).", "r²SCAN single point, 5 runs (15 atoms): from 5 s (100 k-points, light settings) to 14 s (100 k-points, spin-polarised, light settings) on 4 vCPUs, summing to 49 s.", "r²SCAN single point, 11 runs (spin-polarised): from 9 s (30 atoms, 50 k-points, light settings) to 29 s (30 atoms, 243 k-points) on 16 vCPUs (Intel Xeon), summing to 2.9 min.", "r²SCAN relaxation, 2 runs (15 atoms, spin-polarised): 9 s (100 k-points, 4 steps) and 11 s (240 k-points, 2 steps) on 16 vCPUs (Intel Xeon).", "r²SCAN single point with band energies, 6 runs (15 atoms, 486 k-points, spin-polarised): from 18 s (bands at 28 k-points) to 60 s (bands at 391 k-points) on 16 vCPUs (Intel Xeon), summing to 3.1 min.", "r²SCAN single point with density of states (15 atoms, 100 k-points, 800-point k-mesh for the density of states, spin-polarised): 19 s on 16 vCPUs (Intel Xeon).", "r²SCAN+SOC single point with density of states (15 atoms, 100 k-points, 800-point k-mesh for the density of states): 2.8 min on 16 vCPUs (Intel Xeon).", "r²SCAN+SOC single point with band energies (15 atoms, 100 k-points, bands at 16 k-points): 29 s on 16 vCPUs (Intel Xeon).", "Together these used 2.7 vCPU-hours."]}}